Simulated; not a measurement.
{"formula": "K3PuO4(OH)2·2H2O", "space_group": "P2_1/c", "property": "orbital make-up of the electronic states", "method": {"name": "r²SCAN+U (U = 1 eV on Pu), with Löwdin's projections of the states", "program": "dft", "known_error": "We haven't tested it with a U on an f shell, and without a U another choice of orbitals often changes a share by 10 to 60% of itself, and typically moves a centre by 0.1 eV, or by 0.3 for an early metal's d and 0.7 for a metal's p."}, "notes": ["The DFT code projects the states on free atoms' orbitals, made orthogonal by Löwdin's method, and our own script averages over energy, so counts and shares are approximate.", "A shell's centre is the mean energy of the middle 80% of its filled states, over all its element's atoms, and its marks are the means around their 10% and 90% points. Its count includes its share of the bonds, so a formally empty shell has one too.", "What a shell has below the lowest energy that is counted, as in the 2s bands of N, O and F, is left out, so its count can be short.", "Energies are from the valence-band top, and states are counted down to −12 eV, or −17 for K 3p. A shell may have gaps between its marks, so its centre is a mean and needn't be a level. Weight in a distant band can pull a mark far out, and the centre too.", "The U lowers the filled states of the shell that it acts on and raises the empty ones, so these figures depend on its size.", "In reality the 5f states of Pu are much changed by spin–orbit coupling and by correlation, which are left out, so their figures are only a rough guide.", "The shares of the highest filled and the lowest empty state are means over any states that are degenerate with them. Those within 0.3 eV can differ, since a flatter band nearby can outweigh that state.", "The rest of the states lies in shells that aren't named, such as most elements' outer s, or in no orbital, as between the atoms. Most metals' empty p shells aren't projected on, so their neighbours' counts and shares take in part of that weight.", "The d shell of Pu is wide enough to take in part of the neighbours' states, so its weight in the filled states can be too high.", "The remaining notes are on the crystal's structure and ground state.", "With spin–orbit coupling a gap in r²SCAN+U is usually too narrow, so it needn't be nearer the real one than the gap without.", "r²SCAN+U can choose the wrong magnetic order, or give one to a crystal that really has none."], "caution": "The crystal's structure or ground state is in some doubt; see the notes after the results.", "structure": {"cell": {"a": 7.77, "b": 8.33, "c": 7.693, "beta": 119.34}, "sites": [["K", "2a", 0, 0, 0], ["K", "4e", 0.4123, 0.1955, 0.4589], ["Pu", "2c", 0, 0, 0.5], ["O", "4e", 0.1329, 0.1944, 0.5782], ["O", "4e", 0.1707, 0.5649, 0.9038], ["O", "4e", 0.2242, 0.6043, 0.32], ["O", "4e", 0.4455, 0.5026, 0.6881], ["H", "4e", 0.1903, 0.7149, 0.3315], ["H", "4e", 0.3626, 0.5404, 0.5474], ["H", "4e", 0.4307, 0.5376, 0.3019]], "relaxed_in": "r²SCAN+U (U = 1 eV on Pu)", "starting_structure": "a calculated one from the Materials Project"}, "values": {"filled_shells": {"K 3p": {"electrons_per_atom": 6.0, "centre_eV": -11.64, "lower_mark_eV": -11.9, "upper_mark_eV": -11.4}, "Pu 6d": {"electrons_per_atom": 1.7, "centre_eV": -2.96, "lower_mark_eV": -4.8, "upper_mark_eV": -2.2}, "Pu 5f": {"electrons_per_atom": 4.8, "centre_eV": -1.51, "lower_mark_eV": -2.9, "upper_mark_eV": -0.3}, "O 2p": {"electrons_per_atom": 4.8, "centre_eV": -2.39, "lower_mark_eV": -5.8, "upper_mark_eV": -0.6}, "H 1s": {"electrons_per_atom": 0.4, "centre_eV": -6.45, "lower_mark_eV": -7.7, "upper_mark_eV": -3.8}}, "shares_within_0.3_eV_of_the_valence_band_top_percent": {"O 2p": 63, "Pu 5f": 27, "the rest": 9}, "shares_within_0.3_eV_of_the_conduction_band_bottom_percent": {"Pu 5f": 76, "O 2p": 20, "the rest": 4}, "shares_of_the_highest_filled_state_percent": {"O 2p": 68, "Pu 5f": 23, "the rest": 9}, "shares_of_the_lowest_empty_state_percent": {"Pu 5f": 80, "O 2p": 16, "H 1s": 1, "the rest": 3}, "other_spins_edge_below_the_valence_band_top_eV": 0.26, "other_spins_edge_above_the_conduction_band_bottom_eV": 0.08, "top_and_bottom_have_opposite_spins": true}, "ground_state": {"method": "r²SCAN+U", "program": "dft", "energy_above_hull_meV_per_atom": 0, "magnetic_order": "ferromagnetic", "kind_of_order_is_decided_in_this_method": false}, "notes_on_the_results": {"notes": ["The highest energy at which K 3p holds most of the states is −11.28 eV, and the next band begins 3.55 eV above that.", "The remaining notes are on the crystal's structure and ground state.", "The ground state's moments on plutonium are the spins alone, without the orbital moments that spin–orbit coupling brings. The real moments on plutonium, and their order, may be quite different, or they may vanish.", "The magnetic order is undecided, since the lowest states are too close to rank with confidence.", "The gap depends on the order: in r²SCAN+U and on the same k-points, another state, with opposed spins and no net moment, has a gap that is 0.08 eV wider.", "The electrons with a U may settle in several states, and this is the lowest that a search found in this cell."]}, "run_times": {"this_property": ["r²SCAN+U single point with density of states (36 atoms, 48 k-points, 504-point k-mesh for the density of states, spin-polarised): 4.0 min on 16 vCPUs (AMD EPYC)."]}}